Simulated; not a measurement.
{"formula": "CaCoOS", "space_group": "P6_3mc", "property": "phonon spectrum", "method": {"name": "harmonic phonons by finite displacements in r²SCAN", "program": "The DFT code for the forces and phonopy 4.13 for the interpolation, with our own scripts for the force constants and sums", "known_error": "In our tests of r²SCAN on magnetic insulators, mostly with a U, the highest optical frequency at Γ, without any longitudinal shift, was typically 1% from the measured one and at worst 35% (17 crystals), and the entropy, which lacks the spins' part, up to 22% too low (4)."}, "notes": ["The force constants are from frozen waves at 8 distinct wavevectors, on a superlattice that is at least 7 Å across.", "In its magnetic state the force constants repeat in a cell 2 times the primitive one, in which modes are counted.", "The LO–TO splitting is from Born charges and ε∞ found by perturbation theory with PBEsol+U, on the crystal as relaxed in PBEsol+U, with a U of 3.32 eV on Co, so the longitudinal modes and the highest frequency are less sure than the rest.", "The modes are counted in a larger cell than the crystal's primitive one, and each wave holds several of the crystal's own. So Γ, the zone's boundary and a wave that doubles the cell are here the larger cell's, and no frequency counts as the crystal's value at one of those.", "On a superlattice under 10 Å across the displacements may be off by 5% or more, since it has few of the long waves on which they rest.", "The sums over the modes are given whether or not the crystal survives to each temperature, and leave out anharmonicity, thermal expansion and the spins' part.", "An instability between the calculated wavevectors could be missed, as could a weak one to a uniform strain.", "The Debye temperature is that of a Debye spectrum with the same mean frequency, and can lie far from the usual one, which rests on the sound waves.", "The dispersion's lines are in the reciprocal axes of the conventional cell, and run from Γ up to the wave that doubles the cell in which modes are counted, so each point also has the modes that are folded onto it. A point with * is interpolated, which is least sure for the lowest branches, and can make a real mode imaginary. At ζ = 0 the longitudinal modes have their shift for that direction. On a superlattice under 10 Å across, a low mode with * can be off by half or more, as one was in our test of HfVGe. The moments make some equivalent directions unlike. Each line is only one of those, and its indices don't say which.", "Wavevectors q are in the reciprocal axes of the conventional cell.", "The remaining notes are on the crystal's structure and ground state.", "r²SCAN can choose the wrong magnetic order, or give one to a crystal that really has none."], "caution": "The crystal's structure or ground state is in some doubt; see the notes after the results.", "values": {"has_imaginary_modes": false, "highest_frequency_cm-1": 645, "dispersion_in_the_larger_cell_cm-1": {"(ζ, 0, 0)": {"ζ = 0": [0, 0, 0, 80, 80, 100, 101, 102, 102, 103, 107, 129, 132, 135, 140, 140, 161, 165, 181, 182, 187, 198, 236, 242, 268, 287, 291, 301, 305, 307, 316, 316, 317, 327, 327, 331, 363, 364, 371, 373, 374, 407, 413, 437, 530, 534, 561, 645], "ζ = 1/4*": [69, 79, 88, 92, 98, 111, 118, 122, 125, 128, 132, 135, 137, 144, 168, 172, 183, 185, 195, 200, 215, 218, 236, 245, 254, 257, 262, 269, 307, 308, 314, 315, 326, 327, 330, 332, 365, 370, 372, 373, 399, 405, 410, 430, 532, 534, 547, 573], "ζ = 1/2": [98, 98, 99, 99, 102, 102, 108, 108, 138, 138, 140, 140, 159, 159, 163, 163, 181, 181, 187, 187, 239, 239, 245, 245, 287, 287, 293, 293, 308, 308, 309, 309, 331, 331, 334, 334, 362, 362, 363, 363, 407, 407, 413, 413, 533, 533, 536, 536]}, "(ζ, ζ, 0)": {"ζ = 0": [0, 0, 0, 80, 80, 100, 101, 102, 102, 103, 107, 129, 132, 134, 140, 140, 161, 165, 181, 182, 187, 198, 236, 242, 268, 287, 291, 301, 305, 312, 316, 316, 317, 324, 327, 331, 363, 364, 372, 373, 374, 407, 413, 436, 530, 534, 561, 645], "ζ = 1/3*": [86, 90, 94, 103, 109, 109, 113, 125, 132, 142, 143, 145, 154, 162, 165, 174, 175, 185, 218, 220, 224, 224, 247, 248, 251, 254, 263, 263, 308, 309, 313, 316, 328, 328, 331, 332, 366, 366, 377, 378, 391, 393, 412, 429, 528, 529, 543, 563], "ζ = 1/2": [98, 98, 99, 99, 102, 102, 108, 108, 138, 138, 140, 140, 159, 159, 163, 163, 181, 181, 187, 187, 239, 239, 245, 245, 287, 287, 293, 293, 308, 308, 309, 309, 331, 331, 334, 334, 362, 362, 363, 363, 407, 407, 413, 413, 533, 533, 536, 536]}, "(0, 0, ζ)": {"ζ = 0": [0, 0, 0, 80, 80, 100, 101, 102, 102, 103, 107, 128, 129, 132, 139, 140, 161, 165, 181, 182, 187, 236, 242, 257, 274, 287, 291, 301, 305, 306, 316, 316, 317, 318, 327, 330, 363, 364, 371, 372, 373, 374, 407, 413, 530, 534, 641, 645], "ζ = 1/4*": [24, 25, 40, 68, 68, 101, 101, 106, 108, 109, 110, 112, 126, 127, 137, 138, 161, 165, 182, 187, 198, 237, 241, 245, 283, 288, 291, 299, 305, 306, 316, 316, 317, 318, 328, 330, 363, 364, 371, 372, 373, 374, 408, 412, 531, 534, 642, 645], "ζ = 1/2": [48, 48, 48, 48, 78, 78, 101, 101, 110, 110, 119, 119, 120, 120, 135, 135, 163, 163, 184, 184, 223, 223, 239, 239, 290, 290, 293, 293, 305, 305, 316, 316, 318, 318, 329, 329, 363, 363, 372, 372, 373, 373, 410, 410, 532, 532, 644, 644]}}, "density_of_states": {"bin_width_cm-1": 40, "percent_of_modes": [0, 3, 13, 13, 12, 6, 9, 10, 8, 10, 7, 0, 0, 7, 1, 0, 0]}, "mean_frequency_cm-1": 260, "mean_frequency_by_element_cm-1": {"Ca": 202, "Co": 192, "O": 393, "S": 253}, "debye_temperature_of_the_mean_frequency_K": 499, "widest_gap_cm-1": 90, "branch_groups": [{"branches": 36, "range_cm-1": [0, 334], "kinetic_energy_percent": {"S": 33, "Co": 32, "Ca": 30}}, {"branches": 8, "range_cm-1": [362, 438], "kinetic_energy_percent": {"O": 81, "Ca": 16}}, {"branches": 4, "range_cm-1": [528, 645], "kinetic_energy_percent": {"O": 84, "Co": 15}}], "zero_point_energy_meV_per_atom": 48.4, "vibrational_free_energy_meV_per_atom": {"50 K": 48, "100 K": 46, "200 K": 34, "298 K": 12, "600 K": -93, "1000 K": -291}, "vibrational_entropy_J_per_K_mol_atoms": {"50 K": 1.7, "100 K": 6.7, "200 K": 16.9, "298 K": 24.9, "600 K": 41.0, "1000 K": 53.4}, "isochoric_heat_capacity_J_per_K_mol_atoms": {"50 K": 4.1, "100 K": 10.7, "200 K": 18.4, "298 K": 21.5, "600 K": 24.0, "1000 K": 24.6}, "isochoric_specific_heat_at_298_K_J_per_g_K": 0.584, "mean_on_site_force_constant_N_per_m": {"Ca": 116, "Co": 173, "O": 163, "S": 135}, "rms_displacement_along_one_axis_at_298_K_Å": {"Ca": 0.097, "Co": 0.091, "O": 0.094, "S": 0.091}, "rms_displacement_along_one_axis_at_0_K_Å": {"Ca": 0.051, "Co": 0.045, "O": 0.059, "S": 0.051}, "rms_displacement_by_axis_at_298_K_Å": {"Ca": {"c": 0.115, "perpendicular to c": 0.086}, "Co": {"c": 0.091, "perpendicular to c": 0.091}, "O": {"c": 0.093, "perpendicular to c": 0.095}, "S": {"c": 0.1, "perpendicular to c": 0.086}}}, "structure": {"cell": {"a": 3.744, "c": 10.954}, "sites": [["Ca", "2b", "1/3", "2/3", 0], ["Co", "2a", 0, 0, 0.2341], ["O", "2a", 0, 0, 0.0641], ["S", "2b", "1/3", "2/3", 0.307]], "relaxed_in": "r²SCAN", "starting_structure": "a calculated one from the Open Quantum Materials Database"}, "ground_state": {"method": "r²SCAN", "program": "dft", "energy_above_hull_meV_per_atom": 0, "magnetic_order": "antiferromagnetic"}, "notes_on_the_results": {"notes": ["At Γ the optical modes are at 80, 80, 100, 101, 102, 102, 103, 107, 128, 129, 132, 139, 140, 161, 165, 181, 182, 187, 198, 236, 242, 268, 287, 291, 301, 305, 306, 316, 316, 317, 318, 327, 330, 363, 364, 371, 372, 373, 374, 407, 413, 530, 534, 561 and 645 cm⁻¹. That is without the field of a longitudinal wave, which raises no mode above the highest.", "On the zone's boundary, where a wave doubles the cell, the lowest mode at each point is 48 cm⁻¹ at q = (0, 0, 1/2), 73 cm⁻¹ at q = (1/4, 0, 0), 78 cm⁻¹ at q = (1/4, 0, 1/2), 90 cm⁻¹ at q = (1/4, 1/4, 0), 98 cm⁻¹ at q = (1/2, 0, 0), 99 cm⁻¹ at q = (1/2, 0, 1/2) and 101 cm⁻¹ at q = (1/4, 1/4, 1/2). The softest has 43% of its kinetic energy on Co, 26% on Ca and 22% on S, and moves the atoms mostly perpendicular to c.", "The forces are those of its calculated antiferromagnetic order at 0 K.", "The remaining notes are on the crystal's structure and ground state.", "A non-collinear magnetic order, of which none was calculated, is likely to be lower.", "Without a U, the gap in r²SCAN of a compound with moments on an open d shell can be several times too narrow."]}, "run_times": {"this_property": ["r²SCAN single point, 112 runs (spin-polarised): from 33 s (32 atoms, 48 k-points) to 2.9 min (64 atoms, 24 k-points) on 16 vCPUs (AMD EPYC), summing to 2.5 h.", "PBEsol+U single point, 2 runs (32 atoms, 24 k-points, spin-polarised): 47 to 53 s each on 4 vCPUs (AMD EPYC).", "PBEsol+U single point (32 atoms, 90 k-points, spin-polarised): 29 s on 16 vCPUs (AMD EPYC).", "PBEsol+U search for the lowest filling of the orbitals (32 atoms, 8 k-points, spin-polarised, light settings): 25 s on 4 vCPUs (AMD EPYC).", "PBEsol+U relaxation (32 atoms, 24 k-points, spin-polarised, 6 steps): 28 s on 16 vCPUs (AMD EPYC).", "PBEsol+U single point with band energies, 3 runs (32 atoms, 90 k-points, spin-polarised): from 45 s (bands at 7 k-points) to 91 s (bands at 45 k-points) on 16 vCPUs (AMD EPYC), summing to 3.1 min.", "PBEsol+U DFPT permittivity and Born charges with their ground state (32 atoms, 36 k-points, 144-point k-mesh for the field's response in a reduced basis, spin-polarised): 13 min on 16 vCPUs (AMD EPYC).", "phonopy, phonon spectrum and thermal properties from given force constants (16 atoms): 3 s on 4 vCPUs (AMD EPYC).", "phonopy, phonon density of states from given force constants (16 atoms): 2 s on 4 vCPUs (AMD EPYC).", "phonopy, phonon dispersion from given force constants (16 atoms): 2 s on 4 vCPUs (AMD EPYC).", "Together these used 44 vCPU-hours."]}}